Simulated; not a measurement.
{"formula": "Li8IrO6", "space_group": "R-3", "property": "refractive index and optical absorption", "method": {"name": "r²SCAN by independent particles, moved to HSE06's gap, without excitons, local fields, phonons or spin–orbit coupling", "program": "dft", "known_error": "We have no test on magnets, and in our tests on 54 other crystals with direct gaps over 1.2 eV, it missed the refractive index measured below the gap by 3% on average."}, "notes": ["Spin–orbit coupling, which is left out, may change the gap and this spectrum.", "The onsets share the error of HSE06's gap. In our one test on a magnet of a 4d or 5d metal HSE06's gap was about 2 eV wider than the measured one, and in 44 magnetic insulators of 3d metals it missed by 0.7 eV on average.", "The remaining notes are on the crystal's structure and ground state.", "The ground state's two gaps alone don't show whether spin–orbit coupling has inverted the bands.", "The magnetic orders were compared without spin–orbit coupling, which is strong on Ir, and can change which is lowest.", "r²SCAN can choose the wrong magnetic order, or give one to a crystal that really has none."], "caution": "Some of these results are doubtful; see the notes after them.", "values": {"refractive_index_at_long_wavelengths": 2.07, "electronic_permittivity": 4.27, "refractive_index_at_589_nm": 1.82, "refractive_index_at_589_nm_by_polarisation": {"across c": 1.93, "along c": 1.59}, "birefringence_at_long_wavelengths": 0.198, "birefringence_at_589_nm": 0.784, "abbe_number": null, "onset_of_direct_absorption_at_1_per_μm_eV": 1.62, "onset_above_band_gap_eV": 0.02, "onset_of_direct_absorption_at_10_per_μm_eV": 1.76, "direct_absorption_at_589_nm_per_μm": 8.7, "efficiency_of_an_ideal_solar_cell_0.5_μm_thick_by_direct_absorption_percent": 22.5}, "structure": {"cell": {"a": 5.387, "c": 14.914}, "sites": [["Li", "6c", 0, 0, 0.3415], ["Li", "18f", 0.0159, 0.3676, 0.8827], ["Ir", "3a", 0, 0, 0], ["O", "18f", 0.0106, 0.3158, 0.0801]], "relaxed_in": "r²SCAN", "starting_structure": "a calculated one from the Materials Project"}, "ground_state": {"method": "r²SCAN", "program": "dft", "energy_above_hull_meV_per_atom": 13, "magnetic_order": "antiferromagnetic"}, "notes_on_the_results": {"notes": ["Every transition is moved up by 1.31 eV, which makes the least direct gap 1.62 eV, as in HSE06. The band gap in HSE06 is 1.60 eV, and without phonons nothing is absorbed between the two.", "The transition across r²SCAN's least direct gap is forbidden or nearly so: its Kane energy 2|p|²/m is under 0.01 eV. No transition at that point up to 3.0 eV higher has a mean Kane energy of 1 eV.", "Some polarisation reaches 1 per μm at 1.62 eV, and at 1.77 eV all of them do, a spread of 0.15 eV.", "Up to 9 eV, the mean ε₂, smoothed, has 5 peaks, of which the lowest in energy and the most prominent are 4.2 at 1.8 eV, 0.52 at 2.7 eV, 2.0 at 4.1 eV and 5.1 at 7.7 eV.", "Light of 589 nm lies above the direct gap, so the index there is the real part of a complex one, which we haven't tested and which can change fast with the wavelength. The mean index rises by 0.1122 from 656 to 486 nm, for an Abbe number of 7.3, which doesn't count, since the crystal absorbs at or near those wavelengths.", "Sunlight (AM1.5G) offers 25.6 mA/cm² above the band gap of 1.60 eV, of which a film 500 nm thick on a mirror, with no reflection at its front, absorbs 18.9. With only the radiative loss of a perfect absorber with that gap, a film's efficiency would be 22.5%. That is as uncertain as the absorption near the edge.", "The shift exceeds the gap that it corrects, so the strength of the absorption near the edge is uncertain. Where that absorption is strong, the index is uncertain too, even at long wavelengths. In a magnet one shift for all transitions is crude, and those within an ion's own shell, which colour many such crystals, are missing. If p, d or f levels of Ir form a band edge, spin–orbit coupling mixes them, which can brighten a weak or forbidden transition, though not one that parity forbids, and can shrink the spread between polarisations.", "The order of its spins splits polarisations that the given structure makes alike, so the spread of the onsets is unsure, and the birefringence may owe something to that order.", "HSE06 can hold up moments and open a false gap in a compound of a 4d or 5d metal that is really a metal, as many ruthenates and molybdates are.", "The remaining notes are on the crystal's structure and ground state.", "Without a U, the gap in r²SCAN of a compound with moments on an open d shell can be several times too narrow.", "Spin–orbit coupling takes the ground state's largest spin moment from 0.50 to 0.17 μB."]}, "run_times": {"this_property": ["HSE06 single point with band energies (30 atoms, 32 k-points, bands at 2 k-points, spin-polarised): 55 s on 16 vCPUs (AMD EPYC).", "r²SCAN single point with independent-particle optics, 2 runs (30 atoms, 400 k-points, spin-polarised): 74 s (1 k-point for the optics, 44 empty bands) and 30 min (76 empty bands) on 16 vCPUs (AMD EPYC).", "Together these used 8.4 vCPU-hours."]}}